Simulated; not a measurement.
{"formula": "Cs3BaSr2Cl9", "space_group": "P-3m1", "property": "refractive index and optical absorption", "method": {"name": "r²SCAN+rVV10 by independent particles, moved to HSE06's gap, without excitons, local fields, phonons or spin–orbit coupling", "program": "dft", "known_error": "In our tests on 54 crystals with direct gaps over 1.2 eV, it missed the refractive index measured below the gap by 3% on average, while Abbe numbers were about a quarter too high, and absorption near the edge was often only half the measured."}, "notes": ["The onsets rest on HSE06's gap, which is too narrow in such halides, and leave out excitons, which lower a real edge and so take back part of that error. In our tests on five, that gap lay from 1.5 eV under the measured edge of absorption to 0.3 above it.", "The remaining notes are on the crystal's structure and ground state.", "The gap of a halide in r²SCAN+rVV10 is typically 25 to 35% too narrow, by our tests."], "values": {"refractive_index_at_long_wavelengths": 1.59, "electronic_permittivity": 2.54, "refractive_index_at_589_nm": 1.61, "refractive_index_at_589_nm_by_polarisation": {"across c": 1.61, "along c": 1.62}, "birefringence_at_long_wavelengths": 0.007, "birefringence_at_589_nm": 0.008, "abbe_number": 46, "onset_of_direct_absorption_at_1_per_μm_eV": 6.43, "onset_above_band_gap_eV": 0.21, "onset_of_direct_absorption_at_10_per_μm_eV": 7.28, "direct_absorption_at_589_nm_per_μm": 0, "efficiency_of_an_ideal_solar_cell_0.5_μm_thick_by_direct_absorption_percent": 0.0}, "structure": {"cell": {"a": 7.981, "c": 10.267}, "sites": [["Cs", "1a", 0, 0, 0], ["Cs", "2d", "1/3", "2/3", 0.2846], ["Ba", "1b", 0, 0, 0.5], ["Sr", "2d", "1/3", "2/3", 0.8375], ["Cl", "3e", 0.5, 0, 0], ["Cl", "6i", 0.164, 0.836, 0.6883]], "relaxed_in": "r²SCAN+rVV10", "starting_structure": "a calculated one from the Alexandria database"}, "ground_state": {"method": "r²SCAN+rVV10", "program": "dft", "energy_above_hull_meV_per_atom": 68, "magnetic_order": "none"}, "notes_on_the_results": {"notes": ["Every transition is moved up by 0.72 eV, which makes the least direct gap 6.30 eV, as in HSE06. The band gap in HSE06 is 6.22 eV, and without phonons nothing is absorbed between the two.", "The transition across r²SCAN+rVV10's least direct gap, at Γ, is allowed: its Kane energy 2|p|²/m is 1.11 eV, as a mean over polarisations (1.7 across c and 0.00 along c). That is summed over the 5 transitions within about 0.03 eV of the lowest. Another strong transition lies only 0.12 eV higher, and isn't counted.", "The polarisations' onsets lie close together: their spread, from where one reaches 1 per μm to where all do, is 0.02 eV.", "Up to 13 eV, the mean ε₂, smoothed by 0.1 eV, has peaks of 4.0 at 8.2 eV and 3.3 at 10.3 eV."]}, "run_times": {"this_property": ["HSE06 single point with band energies (15 atoms, 18 k-points, bands at 3 k-points): 24 s on 16 vCPUs (Intel Xeon).", "r²SCAN+rVV10 single point with independent-particle optics (15 atoms, 36 k-points, 179 bands, k·p interpolation between the k-points): 1.9 min on 4 vCPUs (Intel Xeon).", "r²SCAN+rVV10 single point with independent-particle optics (15 atoms, 36 k-points, 1 k-point for the optics, 73 empty bands): 62 s on 4 vCPUs (Intel Xeon).", "Together these used 18 vCPU-minutes."]}}